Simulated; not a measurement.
{"formula": "C10H10Cl2N2S2Zn", "space_group": "C2/c", "property": "spin–orbit splittings at the band edges", "method": {"name": "r²SCAN with spin–orbit coupling", "program": "dft", "known_error": "In our tests on 11 semiconductors with no atom heavier than tellurium, r²SCAN's split-off energies were typically 5% under the measured ones (in Carrier and Wei, arXiv:cond-mat/0403409), while its gaps are usually too narrow, and its spin splittings have had only one test against measurement (Sakano et al., arXiv:1205.3005)."}, "notes": ["The bands, and so the gap, were made self-consistent with spin–orbit coupling, with no atom moved.", "The crystal has an inversion, which with time reversal keeps every level twofold, so no band's spins are split.", "Coordinates of k are in the reciprocal axes of the conventional cell.", "The remaining notes are on the crystal's structure and ground state.", "In a crystal of molecules, the gap in r²SCAN+rVV10 was typically 35 to 45% narrower than by G₀W₀ in our tests."], "values": {"r²SCAN_gap_without_the_coupling_eV": 2.6, "r²SCAN_gap_with_the_coupling_eV": 2.6, "valence_top_at": "near k = (0.5, 0, −0.5)", "conduction_bottom_at": "zone-boundary point k = (0, 1, 0)", "valence_spin_splitting_meV": 0, "valence_spin_splitting_coefficient_α_eV_Å": 0, "conduction_spin_splitting_meV": 0, "conduction_spin_splitting_coefficient_α_eV_Å": 0}, "structure": {"cell": {"a": 9.179, "b": 11.3, "c": 13.427, "beta": 111}, "sites": [["N", "8f", 0.1231, 0.1949, 0.3775], ["H", "8f", 0.0397, 0.1877, 0.049], ["H", "8f", 0.0603, 0.4092, 0.0442], ["H", "8f", 0.1134, 0.4704, 0.8863], ["H", "8f", 0.1256, 0.1036, 0.3764], ["H", "8f", 0.216, 0.0701, 0.6928], ["Zn", "4e", 0, 0.8015, 0.25], ["C", "8f", 0.0203, 0.368, 0.4243], ["C", "8f", 0.0272, 0.2469, 0.4204], ["C", "8f", 0.1159, 0.4338, 0.3841], ["C", "8f", 0.2125, 0.3785, 0.3399], ["C", "8f", 0.2164, 0.2548, 0.3355], ["S", "8f", 0.1753, 0.3289, 0.7192], ["Cl", "8f", 0.116, 0.0835, 0.8965]], "relaxed_in": "r²SCAN+rVV10", "starting_structure": "a measured one from the Crystallography Open Database"}, "ground_state": {"method": "r²SCAN+rVV10", "program": "dft", "energy_above_hull_meV_per_atom": 202, "magnetic_order": "none"}, "notes_on_the_results": {"notes": ["Without the coupling, neither edge is a threefold level that lies clear of the other bands, so no split-off energy is given.", "The remaining notes are on the crystal's structure and ground state.", "Its volume ends 6% smaller than in the measured structure from which it began. The calculation leaves out thermal and zero-point expansion."]}, "run_times": {"this_property": ["r²SCAN single point, 2 runs (54 atoms): 8 s (18 k-points) and 14 s (75 k-points) on 16 vCPUs (AMD EPYC).", "r²SCAN single point with band energies, 3 runs (54 atoms, 18 k-points): from 11 s (bands at 15 k-points) to 16 s (bands at 54 k-points) on 16 vCPUs (AMD EPYC), summing to 41 s.", "r²SCAN+SOC single point with band energies (54 atoms, 18 k-points, with a search for the band edges over many further k-points): 27 s on 16 vCPUs (AMD EPYC).", "Together these used 24 vCPU-minutes."]}}